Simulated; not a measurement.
{"formula": "Cs2MnBr2Cl4", "space_group": "I4/mmm", "property": "magnetic ground state among collinear orders", "method": {"name": "r²SCAN+U+rVV10 (U = 1.7 eV on Mn)", "program": "dft", "known_error": "On oxides and halides with a U in our tests, it told rightly whether a magnet has a net moment or is an antiferromagnet in 158 of 184, missed measured ordered moments by 0.3 μB on average, and gave an order to 10 of 11 that really have none. Its competing phases and elements may have used any of our builds. Put on one zero, their energies agreed within 0.13 meV per atom in nine of ten, but about one magnetic run in fifty ended in another state."}, "notes": ["The moments are spins alone, and a site's is that within a sphere whose radius is about 0.4 of its atom's shortest bond.", "In our tests on five chlorides and bromides, the gap in r²SCAN with a U was up to 1.5 eV too narrow."], "caution": "Some of these results are doubtful; see the notes after them.", "structure": {"cell": {"a": 7.393, "c": 9.857}, "sites": [["Cs", "4d", 0, 0.5, 0.25], ["Mn", "2a", 0, 0, 0], ["Br", "4e", 0, 0, 0.2524], ["Cl", "8h", 0.2198, 0.2198, 0]], "relaxed_in": "r²SCAN+U+rVV10 (U = 1.7 eV on Mn)", "starting_structure": "a calculated one, made by putting other elements into a structure from the Materials Project or the Crystallography Open Database and relaxing it with the learned potential PET-OMat"}, "values": {"magnetic_order": "antiferromagnetic", "kind_of_order_is_decided_in_this_method": true, "net_moment_μB_per_formula_unit": 0.0, "site_moments_μB": {"Mn": [3.27, -3.27], "Br": [0.08, -0.08], "Cl": [0.05, -0.05]}, "list_of_orders": [{"order": "the ground state's order (spins opposed in all of the Mn–Mn pairs at 7.18 Å and none at 7.39 Å)", "energy_meV_per_magnetic_atom": -4.4}, {"order": "spins opposed in half of the Mn–Mn pairs at 7.18 Å and half at 7.39 Å", "energy_meV_per_magnetic_atom": -2.9}, {"order": "spins opposed in half of the Mn–Mn pairs at 7.18 Å and all at 7.39 Å", "energy_meV_per_magnetic_atom": -2.4}, {"order": "parallel spins", "energy_meV_per_magnetic_atom": 0}]}, "ground_state": {"method": "r²SCAN+U+rVV10", "program": "dft", "energy_above_hull_meV_per_atom": 41}, "notes_on_the_results": {"notes": ["By their coarse meshes of k-points, the list's energies can be several meV off.", "Spins are opposed in all of the Mn–Mn pairs at 7.18 Å and in none at 7.39 Å. The spins form alternating (001) layers, 4.9 Å apart. With its spins parallel, the net moment is 3.00 μB per formula unit, which counts the spin outside the spheres too.", "This is the lowest state found from four collinear starts. The list's distances and energies, per Mn, are from rougher runs with fewer k-points, on the structure relaxed from parallel spins. With the full k-points, and relaxed only where that promised a gain, this state lies 4.4 meV per Mn below parallel spins. Relaxing this order promised next to no gain, so its structure is the one to which the parallel start relaxed."]}}